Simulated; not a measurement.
{"formula": "CeSn3", "space_group": "Pm-3m", "property": "the elastic constants, and the bulk, shear and Young's moduli", "method": {"name": "small strains, starting from the crystal as relaxed in rVV10", "program": "VASP 6.6.1", "run_in": "rVV10", "as_run": ["VASP strained the relaxed crystal, in rVV10."], "in_general": "The cell is strained slightly along each independent direction, its atoms are relaxed, and the elastic constants are read from the stresses, in the ground state's own method and magnetic order. The moduli are Hill's means for a dense polycrystal at 0 K. They say how a perfect crystal gives at first, and nothing of when it yields or breaks. Our DFT code, VASP or ABINIT gives the forces and stresses, and our own scripts fit the constants to them. Outside our DFT code they also relax the atoms, and they correct VASP's stress for its cutoff."}, "notes": ["VASP strained the relaxed crystal, in rVV10."], "structure": {"cell": {"a": 4.779}, "sites": [["Ce", "1a", 0, 0, 0], ["Sn", "3c", 0, 0.5, 0.5]], "relaxed_in": "rVV10", "starting_structure": "a measured one from the Crystallography Open Database"}, "values": {"bulk_modulus_in_GPa": 55, "shear_modulus_in_GPa": 28, "Young's_modulus_in_GPa": 72}, "notes_on_the_results": {"notes": ["Elastic constants in GPa (atoms relaxed under strains of about 2%): C₁₁ = 79.3, C₁₂ = 42.9, C₄₄ = 37.9.", "A polycrystal, by Hill's mean: bulk modulus 55.0 GPa, shear modulus 28.3 GPa, Young's modulus 72.4 GPa, Poisson's ratio 0.28."]}, "run_times": {"this_calculation": ["The learned potential PET-OMat, finite-difference Hessian to precondition DFT's relaxation, 3 runs (8 atoms): 1 s each on 4 vCPUs (AMD EPYC), summing to 3 s.", "VASP, rVV10 relaxation in a fixed cell for the elastic constants, 3 runs (8 atoms, 10×10×10 k-mesh, spin-polarised, 1 step): 5.2 to 18 min each on 16 vCPUs, summing to 38 min.", "Together these used 10 vCPU-hours."]}}